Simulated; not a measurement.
{"formula": "RbSn2Br5", "space_group": "I4/mcm", "property": "relaxed structure and ground state", "method": {"name": "PBEsol", "program": "dft", "in_general": "The crystal is relaxed with density functional theory in a plane-wave PAW code, using PBEsol, a GGA functional, with spin. DFT starts from a learned potential's guess (PET-MAD or PET-OMat) where that lies near the starting structure, and from the starting structure too where the guess goes far. A few collinear magnetic orders are tried wherever a moment survives, and the relaxation keeps the starting symmetry unless such an order lowers it. All this is at 0 K, for perfectly ordered crystals, without zero-point energy, spin–orbit coupling, a Hubbard U or long-range dispersion forces."}, "structure": {"cell": {"a": 8.224, "c": 14.824}, "sites": [["Rb", "4a", 0, 0, 0.25], ["Sn", "8h", 0.169, 0.669, 0], ["Br", "4c", 0, 0, 0], ["Br", "16l", 0.1587, 0.6587, 0.3681]], "relaxed_in": "PBEsol", "starting_structure": "a calculated one from the Materials Project", "before_relaxation": {"space_group": "I4/mcm", "cell": {"a": 8.472, "c": 15.096}, "sites": [["Rb", "4a", 0, 0, 0.25], ["Sn", "8h", 0.1815, 0.6815, 0], ["Br", "4c", 0, 0, 0], ["Br", "16l", 0.1631, 0.6631, 0.3672]]}}, "values": {"volume_Å3_per_atom": 31.33, "density_g_per_cm3": 4.79, "formation_energy_eV_per_atom": -1.037, "band_gap_eV": 2.25, "least_direct_gap_eV": 2.49, "magnetic_order": "none"}, "notes_on_the_results": {"notes": ["Relaxed RbSn₂Br₅: space group I4/mcm, 16 atoms in the primitive cell, 31.33 Å³ per atom, 4.79 g/cm³", "Neighbours: Rb has 10 Br (8 at 3.56 and 2 at 3.71 Å). Sn has 8 Br (2 at 2.80, 2 at 3.06 and 4 at 3.33 Å). Br1 has 4 Sn at 3.06 Å and 2 Rb at 3.71 Å. Br2 has 3 Sn (1 at 2.80 and 2 at 3.33 Å) and 2 Rb at 3.56 Å. The shortest Sn–Sn distance is 3.93 Å.", "Formation energy: −1.037 eV per atom, from bcc Rb (space group Im-3m), white Sn (space group I4_1/amd; PBEsol puts this form 26 meV per atom lower than grey Sn) and solid Br₂ (space group Cmce).", "Magnetism: no moments survive from a start with parallel spins.", "Band gap (PBEsol): 2.25 eV, indirect, from a point near k = (0.27, 0.25, 0.93) to the zone-boundary point k = (0, 0, 1). At their nearest, the two edges' k-points lie 0.28 Å⁻¹ apart. The least direct gap is 2.49 eV, at a point near k = (0.06, 0.04, 1). Here k is in the reciprocal axes of the conventional cell."]}, "run_times": {"this_calculation": ["PBEsol single point, 2 runs (16 atoms): 12 s (16 k-points, spin-polarised) and 13 s (75 k-points) on 4 vCPUs (AMD EPYC).", "PBEsol relaxation (16 atoms, 16 k-points, 6 steps): 35 s on 4 vCPUs (Intel Xeon).", "PBEsol single point with band energies, 5 runs (16 atoms, 16 k-points): from 11 s (bands at 15 k-points) to 17 s (bands at 38 k-points) on 4 vCPUs (AMD EPYC), summing to 67 s.", "Together these used 8.5 vCPU-minutes."]}}